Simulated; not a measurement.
{"formula": "BaMgIn2Sn", "space_group": "Imm2", "property": "electric field gradients and quadrupole couplings", "method": {"name": "r²SCAN", "program": "dft", "known_error": "In our tests on 74 crystals, 83 quadrupole couplings of various elements lay typically 10% from the measured ones, and within 25% four times in five, though small ones can be far off."}, "notes": ["The gradients are for atoms at rest. Vzz is the tensor's principal value of largest size. A coupling is the size of eQVzz/h, for the isotope's tabulated quadrupole moment Q (Stone, IAEA, INDC(NDS)-0833, 2021). A site's number counts its element's sites in the structure's order.", "Spin–orbit coupling is left out, which can move the gradients at and beside In and Sn. In our tests it moved some heavy elements' by next to nothing, and Bi's in Bi₂Se₃ by over half."], "caution": "Some of these results are doubtful; see the notes after them.", "structure": {"cell": {"a": 4.945, "b": 4.939, "c": 12.252}, "sites": [["Ba", "2a", 0, 0, 0], ["Mg", "2b", 0, 0.5, 0.2519], ["In", "2a", 0, 0, 0.6216], ["In", "2b", 0, 0.5, 0.748], ["Sn", "2a", 0, 0, 0.3879]], "relaxed_in": "r²SCAN", "starting_structure": "a calculated one from the Alexandria database"}, "values": {"sites": {"Ba": {"Vzz_1e21_V_per_m2": 4.68, "asymmetry": 0.22, "isotope": "137Ba", "quadrupole_coupling_size_MHz": 26.7, "highest_NQR_line_MHz": 13.4}, "Mg": {"Vzz_1e21_V_per_m2": -0.91, "asymmetry": 0.27, "isotope": "25Mg", "quadrupole_coupling_size_MHz": 4.37, "highest_NQR_line_MHz": 1.29}, "In1": {"Vzz_1e21_V_per_m2": -9.46, "asymmetry": 0.18, "Vzz_axis": "along a", "isotope": "115In", "quadrupole_coupling_size_MHz": 177, "highest_NQR_line_MHz": 29.4}, "In2": {"Vzz_1e21_V_per_m2": 6.36, "asymmetry": 0.41, "Vzz_axis": "along a", "isotope": "115In", "quadrupole_coupling_size_MHz": 119, "highest_NQR_line_MHz": 19.5}, "Sn": {"Vzz_1e21_V_per_m2": -16.3, "asymmetry": 0.14}}}, "ground_state": {"method": "r²SCAN", "program": "dft", "energy_above_hull_meV_per_atom": 43, "magnetic_order": "none"}, "notes_on_the_results": {"notes": ["By Löwdin's projections, In1's p orbital along the axis of Vzz holds 1.09 electrons, and the two across it 0.75 each on average; In2's p orbital along the axis of Vzz holds 0.70 electrons, and the two across it 0.75 each on average. These counts move charge from anions to cations, so they compare only between sites with like neighbours, and to about 0.03 electron. In our tests such counts followed large changes of a gradient, but not always those of about 10%.", "At Ba, Mg and Sn, a coarser mesh of k-points may change the gradient by up to a quarter, or by 0.04 × 10²¹ V/m² where it is small."]}, "run_times": {"this_property": ["r²SCAN single point with electric field gradients (5 atoms, 3,087 k-points): 27 s on 16 vCPUs (AMD EPYC).", "r²SCAN single point with electric field gradients (5 atoms, 1,280 k-points): 31 s on 4 vCPUs (AMD EPYC).", "r²SCAN single point (5 atoms, 576 k-points): 25 s on 4 vCPUs (AMD EPYC).", "Together these used 11 vCPU-minutes."]}}